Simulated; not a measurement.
{"formula": "NpMn2Si2", "space_group": "I4/mmm", "property": "Mössbauer parameters", "of": {"nucleus": "237Np"}, "method": {"name": "r²SCAN", "program": "dft", "known_error": "In our tests its isomer shifts missed 6 measured ones by 6 mm/s on average, of a range of 92."}, "notes": ["The parameters are for atoms at rest. They are calculated with harder PAW data than usual. Velocities are for the γ ray of 59.54 keV. The coupling is eQVzz, for the ground level's tabulated quadrupole moment Q of +3886 mb (Stone, IAEA, INDC(NDS)-0833, 2021).", "The isomer shift is against NpAl₂, from the density at the nucleus by a straight line that is fitted to the measured shifts of 6 sites. So few sites, of which only one is in a metal, make the known error itself unsure. The one of Np(VI) was missed by 16 mm/s when it was left out of the fit. We haven't compared this nucleus's calculated couplings with measured ones.", "Spin–orbit coupling is left out, which can move the gradients at and beside Np. In our tests it moved some heavy elements' by next to nothing, and Bi's in Bi₂Se₃ by over half.", "The gradients are those of the magnetic state, whose order, uneven filling of the orbitals or slight distortion can give a site a gradient or an asymmetry that the structure's symmetry forbids.", "The remaining notes are on the crystal's structure and ground state.", "A partly filled 5f shell has several states in r²SCAN, and a calculation can end in one that is up to 0.1 eV per atom above the lowest, with another gap and another ranking of the magnetic orders. In our tests, r²SCAN's volumes for metals with moments on uranium, plutonium or americium ran from 6% too small to 15% too large.", "The ground state's moments on neptunium are the spins alone, without the orbital moments that spin–orbit coupling brings. The real moments on neptunium, and their order, may be quite different, and in many such metals they vanish.", "DFT can miss strong correlation in the 5f bands of neptunium, so the real states at the Fermi level may be quite different.", "r²SCAN can give a metal moments that are too large, or that the real one lacks, and can choose the wrong order.", "r²SCAN's large moments on Mn made several metals' volumes over 5% too large in our tests."], "caution": "The crystal's structure or ground state is in some doubt; see the notes after the results.", "structure": {"cell": {"a": 4.029, "c": 10.446}, "sites": [["Np", "2a", 0, 0, 0], ["Mn", "4d", 0, 0.5, 0.25], ["Si", "4e", 0, 0, 0.3867]], "relaxed_in": "r²SCAN", "starting_structure": "a calculated one from the Materials Project"}, "values": {"sites": {"Np": {"isomer_shift_mm_per_s": 10, "quadrupole_coupling_mm_per_s": null}}}, "ground_state": {"method": "r²SCAN", "program": "dft", "energy_above_hull_meV_per_atom": 0, "magnetic_order": "antiferromagnetic"}, "notes_on_the_results": {"notes": ["At Np the calculation gives a quadrupole coupling eQVzz of +15.37 mm/s, from Vzz = +7.86 at 41° to its shortest bond (to Si) and η = 0.01, with Vzz in 10²¹ V/m².", "No quadrupole coupling is given as a value, since the f shell may be partly filled, and this calculation can't be relied on for which of its orbitals are filled.", "No hyperfine field is given, since at Np it usually comes mostly from the 5f electrons' orbital moment, which needs spin–orbit coupling.", "The remaining notes are on the crystal's structure and ground state.", "In its magnetic order, a distortion strains the crystal by up to 1.5% and shifts atoms by up to 0.04 Å, which is averaged out in the structure that is given."]}, "run_times": {"this_property": ["r²SCAN single point with electric field gradients (10 atoms, 3,000 k-points, spin-polarised, 800 eV cutoff): 3.3 min on 32 vCPUs (AMD EPYC).", "r²SCAN single point with electric field gradients (10 atoms, 1,152 k-points, spin-polarised, 800 eV cutoff): 2.1 min on 16 vCPUs (AMD EPYC).", "Together these used 2.3 vCPU-hours."]}}